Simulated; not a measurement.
{"formula": "CaScRuO6", "space_group": "P-31c", "property": "plasma frequency and Fermi velocity", "method": {"name": "r²SCAN", "program": "The DFT code and BoltzTraP2 26.3.1", "known_error": "In our tests on 28 metals, its plasma frequencies missed the measured ones by 13% in the median and were mostly too high, most of all in the magnets Fe and FeSn, at 1.7 and 2.6 times the measured."}, "notes": ["BoltzTraP2 interpolated the bands from 315 irreducible k-points. The sums over the Fermi surface are at 300 K, without spin–orbit coupling. The plasma frequency is Drude's, unscreened. All electrons are taken to have one mean free path λ, which isn't calculated. Correlations that make electrons heavier are left out.", "These are the figures of the magnetic order that is given, and can change much with that order.", "The remaining notes are on the crystal's structure and ground state.", "Without a U, r²SCAN can turn an insulating oxide or halide with moments into a metal.", "r²SCAN can give a metal moments that are too large, or that the real one lacks, and can choose the wrong order."], "caution": "Some of these results are doubtful; see the notes after them.", "structure": {"cell": {"a": 5.239, "c": 9.797}, "sites": [["Ca", "2b", 0, 0, 0], ["Sc", "2c", "1/3", "2/3", 0.25], ["Ru", "2d", "2/3", "1/3", 0.25], ["O", "12i", 0.0291, 0.3781, 0.642]], "relaxed_in": "r²SCAN", "starting_structure": "a calculated one from the Alexandria database"}, "values": {"plasma_frequency_eV": 0.53, "rms_fermi_velocity_1e5_m_per_s": 0.9, "resistivity_times_mean_free_path_1e-16_ohm_m2": 168, "lowest_plasma_frequency_eV": 0.48, "highest_plasma_frequency_eV": 0.56, "resistivity_times_mean_free_path_along_best_axis_1e-16_ohm_m2": 156, "resistivity_times_mean_free_path_along_worst_axis_1e-16_ohm_m2": 196, "spin_polarisation_of_current_percent": 100}, "ground_state": {"method": "r²SCAN", "program": "dft", "energy_above_hull_meV_per_atom": 150, "magnetic_order": "ferromagnetic"}, "notes_on_the_results": {"notes": ["The plasma frequency is 0.56 eV in the ab plane and 0.48 along c, with a root mean square of 0.53.", "The resistivity times λ is 156 × 10⁻¹⁶ Ω m² in the ab plane and 196 along c, with a harmonic mean of 168.", "The mean plasma frequency is 0.53 eV for the majority spin and 0.00 eV for the minority spin, which add in squares. In these sums the two spins have 0.18 and 0.00 states per eV and atom. With one relaxation time, the current's spin polarisation is 100%, in favour of the majority spin.", "In this method it has few carriers, whose number rests on a slight overlap of the bands, so these figures are only rough.", "The remaining notes are on the crystal's structure and ground state.", "The Ru ions lie on a symmetry axis and, by a rough count from the net moment, may have their d level partly filled. Uniform strains that split it led to no clearly lower state, but no run started from a Jahn–Teller distortion that alternates from ion to ion. So r²SCAN could have missed a gap that needs such a distortion, or an order of the orbitals or charges.", "The ground state leaves out spin–orbit coupling, which is strong on Ru, and can change or remove the moments, and with them the order and any gap."]}, "run_times": {"this_property": ["r²SCAN single point with band energies, 5 runs (18 atoms, 600 k-points, spin-polarised): from 20 s (bands at 50 k-points) to 47 s (bands at 320 k-points) on 16 vCPUs (AMD EPYC), summing to 3.0 min.", "BoltzTraP2, band interpolation and Boltzmann transport, 3 runs (18 atoms): from 3 s (7 bands, 50 irreducible k-points) to 3 s (8 bands, 315 irreducible k-points) on 4 vCPUs (AMD EPYC), summing to 9 s.", "Together these used 49 vCPU-minutes."]}}